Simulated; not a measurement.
{"series": "Binding of C₃H₄N₂, to give Au(III) with n × pyrazole, at a net charge of +3", "what_changes": "the number of ligands, n", "about": "These values are gathered from the members' own records, and the series may have further members that aren't given here. A pair of members is compared in the methods that have both. The methods disagree on it if two put it in opposite orders, each by more than any stated margin, and it's otherwise too close to tell if one is within that margin. Signs are counted likewise. A percentage is null where the mean size is within the margin. Agreement between methods doesn't show that they're right.", "quantities": [{"quantity": "log₁₀ K of binding, with 12 outer waters", "methods_and_checks": ["Single points in def2-TZVPD and SMD water, with any CCSD(T) in a local approximation (DLPNO) and near its basis limit, on B3LYP-D4's structures and vibrations of the lowest forms that a learned potential proposed, at 25 °C. Any CCSD(T) has ωB97M-V's outer waters. All methods share their arrangements, which scatter by about 6 kJ/mol a solute, so small differences between members may be chance. Against 553 binding constants that were measured, or follow from measured constants, ωB97M-V's values with 12 outer waters were 2.5 powers of ten off on average (50% of their mean size), with a mean error of +1.8. The other methods' average misses were: PBE0-D3(BJ) 3.3, r²SCAN-D4 2.9, CCSD(T) 2.5 (on 131). Between like-charged cases that differ only in the ion or the ligand, the 2741 changes were off by 67% of their measured mean size, and 92% of the 1754 of a power of ten or more had the right sign. Within one oxidation state, the 2708 changes were off by 67% of their measured mean size, and 92% of the 1736 of a power of ten or more had the right sign. The check of ωB97M-V, whose marks were 2 powers of ten, 50% and 85%, was missed."], "members": [{"member": "n = 1", "note": "[Au(H₂O)₄]³⁺ + C₃H₄N₂ ⇌ [Au(C₃H₄N₂)(H₂O)₃]³⁺ + H₂O.", "ωB97M-V": 10.3, "PBE0-D3(BJ)": 9.9, "r²SCAN-D4": 9.3, "CCSD(T)": 11.4}, {"member": "n = 2", "note": "[Au(C₃H₄N₂)(H₂O)₃]³⁺ + C₃H₄N₂ ⇌ [Au(C₃H₄N₂)₂(H₂O)₂]³⁺ + H₂O.", "ωB97M-V": 9.1, "PBE0-D3(BJ)": 9.1, "r²SCAN-D4": 7.9, "CCSD(T)": 9.9}], "agreement": {"margin": 0.5, "all methods": {"on_each_member's_sign": {"agree": 2, "disagree": 0}, "on_each_pair's_order": {"agree": 1, "disagree": 0}}, "PBE0-D3(BJ) against ωB97M-V": {"on_each_member's_sign": {"agree": 2, "disagree": 0}, "on_each_pair's_order": {"agree": 1, "disagree": 0}, "mean_difference": -0.2, "mean_absolute_difference_as_percent_of_the_mean_size": 2.1, "mean_absolute_difference_in_changes_between_members_as_percent_of_their_mean_size": 33.3}, "r²SCAN-D4 against ωB97M-V": {"on_each_member's_sign": {"agree": 2, "disagree": 0}, "on_each_pair's_order": {"agree": 1, "disagree": 0}, "mean_difference": -1.1, "mean_absolute_difference_as_percent_of_the_mean_size": 11.3, "mean_absolute_difference_in_changes_between_members_as_percent_of_their_mean_size": 16.7}, "CCSD(T) against ωB97M-V": {"on_each_member's_sign": {"agree": 2, "disagree": 0}, "on_each_pair's_order": {"agree": 1, "disagree": 0}, "mean_difference": 0.95, "mean_absolute_difference_as_percent_of_the_mean_size": 9.8, "mean_absolute_difference_in_changes_between_members_as_percent_of_their_mean_size": 25.0}}}, {"quantity": "log₁₀ K of binding, with no outer waters", "methods_and_checks": ["Single points in def2-TZVPD and SMD water, with any CCSD(T) in a local approximation (DLPNO) and near its basis limit, on B3LYP-D4's structures and vibrations of the lowest forms that a learned potential proposed, at 25 °C. Each species' form was chosen by ωB97M-V, allowing for outer waters, and so needn't be its lowest without them, or in another method. Against 553 binding constants that were measured, or follow from measured constants, ωB97M-V's values with no outer waters were 9.3 powers of ten off on average (185% of their mean size), with a mean error of +9.3. The other methods' average misses were: PBE0-D3(BJ) 10.0, r²SCAN-D4 10.1, LC-ωPBE-D3(BJ) 10.4, CCSD(T) 9.1 (on 188). Between like-charged cases that differ only in the ion or the ligand, the 2741 changes were off by 121% of their measured mean size, and 93% of the 1754 of a power of ten or more had the right sign. Within one oxidation state, the 2708 changes were off by 120% of their measured mean size, and 93% of the 1736 of a power of ten or more had the right sign. The check of ωB97M-V, whose marks were 2 powers of ten, 50% and 85%, was missed."], "members": [{"member": "n = 1", "note": "[Au(H₂O)₄]³⁺ + C₃H₄N₂ ⇌ [Au(C₃H₄N₂)(H₂O)₃]³⁺ + H₂O.", "ωB97M-V": 15.8, "PBE0-D3(BJ)": 16.9, "r²SCAN-D4": 16.0, "LC-ωPBE-D3(BJ)": 17.5, "CCSD(T)": 16.9}, {"member": "n = 2", "note": "[Au(C₃H₄N₂)(H₂O)₃]³⁺ + C₃H₄N₂ ⇌ [Au(C₃H₄N₂)₂(H₂O)₂]³⁺ + H₂O.", "ωB97M-V": 14.3, "PBE0-D3(BJ)": 15.5, "r²SCAN-D4": 14.6, "LC-ωPBE-D3(BJ)": 16.1, "CCSD(T)": 15.1}], "agreement": {"margin": 0.5, "all methods": {"on_each_member's_sign": {"agree": 2, "disagree": 0}, "on_each_pair's_order": {"agree": 1, "disagree": 0}}, "PBE0-D3(BJ) against ωB97M-V": {"on_each_member's_sign": {"agree": 2, "disagree": 0}, "on_each_pair's_order": {"agree": 1, "disagree": 0}, "mean_difference": 1.15, "mean_absolute_difference_as_percent_of_the_mean_size": 7.6, "mean_absolute_difference_in_changes_between_members_as_percent_of_their_mean_size": 6.7}, "r²SCAN-D4 against ωB97M-V": {"on_each_member's_sign": {"agree": 2, "disagree": 0}, "on_each_pair's_order": {"agree": 1, "disagree": 0}, "mean_difference": 0.25, "mean_absolute_difference_as_percent_of_the_mean_size": 1.7, "mean_absolute_difference_in_changes_between_members_as_percent_of_their_mean_size": 6.7}, "LC-ωPBE-D3(BJ) against ωB97M-V": {"on_each_member's_sign": {"agree": 2, "disagree": 0}, "on_each_pair's_order": {"agree": 1, "disagree": 0}, "mean_difference": 1.75, "mean_absolute_difference_as_percent_of_the_mean_size": 11.6, "mean_absolute_difference_in_changes_between_members_as_percent_of_their_mean_size": 6.7}, "CCSD(T) against ωB97M-V": {"on_each_member's_sign": {"agree": 2, "disagree": 0}, "on_each_pair's_order": {"agree": 1, "disagree": 0}, "mean_difference": 0.95, "mean_absolute_difference_as_percent_of_the_mean_size": 6.3, "mean_absolute_difference_in_changes_between_members_as_percent_of_their_mean_size": 20.0}}}, {"quantity": "the product's shortest bond from the centre to that ligand, in Å", "methods_and_checks": ["B3LYP-D4 in C-PCM water, with no outer waters. Each species' form was chosen by ωB97M-V, allowing for outer waters, and so needn't be its lowest without them, or in another method."], "members": [{"member": "n = 1", "note": "In [Au(C₃H₄N₂)(H₂O)₃]³⁺.", "B3LYP-D4": 1.98}, {"member": "n = 2", "note": "In [Au(C₃H₄N₂)₂(H₂O)₂]³⁺.", "B3LYP-D4": 1.98}]}]}